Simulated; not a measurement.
{"formula": "SrTiO3", "space_group": "Pm-3m", "property": "phonon-limited carrier mobility", "of": {"carriers": "electrons"}, "method": {"name": "An attempt at the iterated Boltzmann equation with all phonons and electron–phonon matrix elements in PBEsol at the structure given, dipoles and quadrupoles included, on bands that our own script fitted to HSE06's, with spin–orbit coupling in the bands but not in the permittivities", "program": "ABINIT 10.8.3, and our DFT code for HSE06's bands", "known_error": "In our tests it found imaginary phonons in several crystals that exist at 300 K, among them halides of silver and thallium, and cubic perovskites."}, "notes": ["In an oxide whose conduction band is made of d states, as this one's may be, the electrons drag a distortion of the lattice along. This calculation leaves that out, and gave two such oxides five and eight times their measured mobilities.", "The remaining notes are on the crystal's structure and ground state.", "The gap in r²SCAN is typically 20 to 30% too narrow, by our tests."], "structure": {"cell": {"a": 3.907}, "sites": [["Sr", "1a", 0, 0, 0], ["Ti", "1b", 0.5, 0.5, 0.5], ["O", "3c", 0, 0.5, 0.5]], "relaxed_in": "r²SCAN", "starting_structure": "a measured one from the Crystallography Open Database"}, "values": {"drift_mobility_300K_cm2_per_V_s": null}, "measured": ["The measured static permittivity is 316.3, at room temperature, by microwave cavity resonance, on a single crystal (Zhao et al., arXiv:2008.07088, 2020).", "The measured electronic permittivity is 5.1, for light of 0.9 eV, at 300 K, by ellipsometry, on a single crystal (Rössle et al., arXiv:1309.1245, 2013).", "The measured electron mobility is about 7 cm²/(V s), at 300 K, by the Hall effect, on La-doped films (Cain et al., Applied Physics Letters, 2013).", "A static permittivity can change greatly with temperature where a phonon is soft.", "Defects scatter too, so a real sample's value tends to lie below a perfect crystal's."], "ground_state": {"method": "r²SCAN", "program": "our DFT code", "energy_above_hull_meV_per_atom": 0, "magnetic_order": "none"}, "notes_on_the_results": {"notes": ["No value is given, since the crystal has imaginary phonons in PBEsol at this structure, which wasn't relaxed in PBEsol. The crystal may distort, or be held by its atoms' own motion, or PBEsol may be wrong at this structure.", "The run's numbers follow all the same, and may be far off. Its mobility at 300 K came out at 51 cm²/(V s). The imaginary phonons, which reach about 9.4i meV, are left out of the scattering. Real phonons near zero energy scatter too strongly, since nothing here stiffens them as the atoms' own motion would at 300 K.", "The electrons lie in one valley at Γ. The band nearest the gap holds 80% of the electrons, and the next bands hold the rest.", "Averaged over the electrons at 300 K, their conductivity mass is 0.70 mₑ and their density-of-states mass 1.74 mₑ. The mobility and that conductivity mass imply that they lose their momentum every 20 fs.", "With PBEsol's gap widened by 1.47 eV, as much as HSE06 widens it, and without spin–orbit coupling, the electronic permittivity is 5.2. The highest phonon has 101 meV.", "With a third as many wavevectors for the carriers, the mobility is 10% lower, so a finer mesh would probably raise it further."]}, "run_times": {"this_property": ["ABINIT, PBEsol search for band valleys with its ground state (5 atoms, bands with spin–orbit coupling): 6.2 min on 32 vCPUs (AMD EPYC).", "ABINIT, PBEsol DFPT electron–phonon coupling with its ground state and iterative Boltzmann mobilities, completed despite an imaginary phonon (5 atoms, 4×4×4 q-mesh, k-meshes up to 38×38×38 near the band edge, bands with spin–orbit coupling): 40 min on 60 vCPUs (Intel Xeon)."]}}